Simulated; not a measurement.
{"formula": "PbYb2S4", "space_group": "Pnma", "property": "Bader charges", "method": {"name": "r²SCAN+rVV10, with Bader's analysis of the density", "program": "our DFT code", "known_error": "In our tests on over 100 crystals, our DFT code's and VASP's mean charges of an element differed by 0.01 e in the median, and by about 0.3 e at most, in perchlorates, where our DFT code's match a calculation with all the electrons."}, "notes": ["Sites are numbered by element in the order of the structure's list, and are given only where an element's atoms differ by 0.05 e or more.", "A Bader charge is not an oxidation state: in a salt it's usually smaller, and in an alloy it also counts how the atoms share the space.", "Our own script averages the atoms' charges, and gives any maximum of the density on a bond between two like atoms of a non-metal or metalloid to those atoms.", "Electrons between the atoms, as in an electride, count as an atom's unless the density has a maximum there.", "The values leave out spin–orbit coupling.", "The remaining notes are on the crystal's structure and ground state.", "r²SCAN binds trivalent Yb too weakly, by about 0.6 eV for each Yb atom beyond its usual error, and divalent YbCl₂ by 0.4, in our tests against measurement. It also puts Yb's filled 4f levels too high, which narrows the gap of a compound of divalent Yb or closes it.", "r²SCAN+rVV10 can give a metal moments that are too large, or that the real one lacks, and can choose the wrong order."], "caution": "The crystal's structure or ground state is in some doubt; see the notes after the results.", "structure": {"cell": {"a": 11.668, "b": 4.196, "c": 13.86}, "sites": [["Pb", "4c", 0.2464, 0.25, 0.1426], ["Yb", "4c", 0.0459, 0.25, 0.8863], ["Yb", "4c", 0.155, 0.25, 0.3847], ["S", "4c", 0.0066, 0.25, 0.5316], ["S", "4c", 0.0306, 0.25, 0.2179], ["S", "4c", 0.2425, 0.25, 0.7906], ["S", "4c", 0.3518, 0.25, 0.5004]], "relaxed_in": "r²SCAN+rVV10", "starting_structure": "a calculated one from the Materials Project"}, "values": {"mean_charges_e": {"Pb": 1.05, "Yb": 1.71, "S": -1.12}, "charges_of_unlike_sites_e": {"S1": -0.61, "S2": -1.23, "S3": -1.27, "S4": -1.35}, "mean_basin_volumes_Å3": {"Pb": 26.2, "Yb": 15.4, "S": 28.2}}, "ground_state": {"method": "r²SCAN+rVV10", "program": "our DFT code", "energy_above_hull_meV_per_atom": 93, "magnetic_order": "ferromagnetic", "kind_of_order_is_decided_in_this_method": false}, "notes_on_the_results": {"notes": ["The remaining notes are on the crystal's structure and ground state.", "Another structure of this formula, one from the Materials Project in space group Pnma too but with its atoms arranged differently, lies 46 meV per atom below the crystal.", "The magnetic order is undecided, since the lowest states are too close to rank with confidence.", "With an open 4f shell on Yb, the crystal may really have a gap: in our tests r²SCAN left none in NaYbS₂, to which HSE06 gave 2.2 eV."]}, "run_times": {"this_property": ["Our DFT code, r²SCAN+rVV10 single point with Bader charges, with its SCF unconverged (28 atoms, 144 k-points, spin-polarised): 9.7 min on 16 vCPUs (AMD EPYC).", "Our DFT code, r²SCAN+rVV10 single point with Bader charges (28 atoms, 144 k-points, spin-polarised): 23 min on 32 vCPUs (AMD EPYC).", "Together these used 15 vCPU-hours."]}}